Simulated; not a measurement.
{"material": "Pt₃Sn(111) on B-ended VB₂(0001) (aluminium diboride structure)", "family": "metal films on borides", "design": {"metal": "Pt3Sn(111)", "substrate": "VB2(0001):B"}, "interface": "Pt₃Sn(111) on B-ended VB₂(0001) (aluminium diboride structure)", "metal_structure": "L1₂", "model": "A clean film on a clean face, at 0 K. It is strained to a common cell with at least six of its atoms to a layer, and never to a smaller one or a multiple of that, even where the two lattices match, so it usually meets the face at many different sites. The work of adhesion is the work to part them, or twice the metal's surface energy if that is less. The contact angle follows from it by the Young–Dupré equation.", "method": "r²SCAN+rVV10 with PAW at 450 eV, in the DFT code. The learned potential PET-MAD searched for the face's reconstruction and the film's placing, and DFT relaxed the lowest that it found, with the ceramic's lower half held and the film's outer layers rigid. There is no dipole correction. The metal's surface energy is for the film's own strain, by r²SCAN+rVV10, with its own PAW datasets and a smooth cutoff centred on 570 eV. The crystal was strained in the plane as the film is, and its planes' spacing was relaxed. A slab of eight such planes, with one cell in the plane and so no room to reconstruct, was relaxed, and counted from that crystal. With no strain that method gives 1.71 J/m², against 1.71 at 450 eV in the DFT code. Each material's crystal, the ceramic's surface energy and an insulator's band edges were calculated once beforehand, and aren't among this design's timed runs. The crystals and edges are from the DFT code, and a surface energy whose method isn't given above is from the DFT code.", "check_against_measurements": {"summary": "The work of adhesion was compared with published wetting, mostly read at second hand (Samsonov 1973, Passerone 2006 and 2007, and others). Nearly all is of liquid drops, whose works were divided by 0.78, the median ratio of the liquids' measured tensions to the calculated surface energies. On 18 pairs, changes were 1.21 J/m² off, against 1.36 for predicting none. All 18 were calculated to wet fully, though 13 were measured at over 90°, perhaps on oxidised faces. Each value is then twice the metal's surface energy, whatever the substrate. With one disputed pair, Cu on TiB₂, the method is no better than predicting no change. The height is unchecked. Those pairs are all on TiB₂, ZrB₂ and HfB₂, so the other borides are unchecked, as are films of Sb, Bi and compounds.", "properties": {"work of adhesion": {"bar": "missed, with an error in a change of 1.21 J/m² where at most 0.45 was allowed, and 55% of signs right where 80% were needed", "least_change_taken_as_resolved": "1.3 J/m²"}}}, "warnings": ["The film is perfectly ordered, and none of its elements is let gather at a face. Its contact angle is only formal."], "caution": "Some of these results are doubtful; see the notes after them.", "work_of_adhesion_J_per_m2": 2.58, "work_to_part_J_per_m2": 2.72, "work_to_part_before_sides_relax_J_per_m2": 3.34, "work_to_part_by_PET_MAD_J_per_m2": 1.95, "given_back_as_sides_relax_J_per_m2": {"film": 0.52, "ceramic": 0.1}, "contact_angle_degrees": 0, "metal_surface_energy_J_per_m2": 1.29, "ceramic_surface_energy_mean_of_both_faces_J_per_m2": 3.79, "first_layer_above_highest_ceramic_atom_angstrom": 2.05, "first_layer_to_nearest_ceramic_atom": {"Pt–B": {"least_angstrom": 2.17, "mean_angstrom": 2.21, "film_atoms": 12, "film_atoms_near_the_least": 12, "near_means_within_angstrom": 0.35}, "Pt–V": {"least_angstrom": 3.64, "mean_angstrom": 3.8, "film_atoms": 12, "film_atoms_near_the_least": 12, "near_means_within_angstrom": 0.35}, "Sn–B": {"least_angstrom": 2.62, "mean_angstrom": 2.77, "film_atoms": 4, "film_atoms_near_the_least": 3, "near_means_within_angstrom": 0.35}, "Sn–V": {"least_angstrom": 4.13, "mean_angstrom": 4.17, "film_atoms": 4, "film_atoms_near_the_least": 4, "near_means_within_angstrom": 0.35}}, "in_the_top_angstrom_of_a_cell_of_the_bare_face": "2 B", "area_angstrom2": 100.2, "film_principal_strains": [-0.0515, -0.0515], "angle_as_laid_between_film_shortest_in_plane_bond_and_face_shortest_repeat_degrees": 13.9, "k_mesh": [3, 3, 1], "crystals": ["Pt₃Sn is indexed in Pm-3m, with a = 4.010 Å, as DFT relaxed it. It started from the Crystallography Open Database's entry 1523555, which PET-MAD relaxed first."], "structure_relaxed_by_PET_MAD": {"cell_angstrom": [[-10.442, 2.584, 0.0], [-7.459, -7.751, 0.0], [0.0, 0.0, 27.947]], "elements": ["B", "B", "B", "B", "B", "B", "B", "B", "B", "B", "B", "B", "B", "B", "B", "B", "B", "B", "B", "B", "B", "B", "B", "B", "B", "B", "V", "V", "V", "V", "V", "V", "V", "V", "V", "V", "V", "V", "V", "B", "B", "B", "B", "B", "B", "B", "B", "B", "B", "B", "B", "B", "B", "B", "B", "B", "B", "B", "B", "B", "B", "B", "B", "B", "B", "V", "V", "V", "V", "V", "V", "V", "V", "V", "V", "V", "V", "V", "B", "B", "B", "B", "B", "B", "B", "B", "B", "B", "B", "B", "B", "B", "B", "B", "B", "B", "B", "B", "B", "B", "B", "B", "B", "B", "V", "V", "V", "V", "V", "V", "V", "V", "V", "V", "V", "V", "V", "Pt", "Pt", "Pt", "Pt", "Pt", "Pt", "Pt", "Pt", "Pt", "Pt", "Pt", "Pt", "Sn", "Sn", "Sn", "Sn", "Pt", "Pt", "Pt", "Pt", "Pt", "Pt", "Pt", "Pt", "Pt", "Pt", "Pt", "Pt", "Sn", "Sn", "Sn", "Sn", "Pt", "Pt", "Pt", "Pt", "Pt", "Pt", "Pt", "Pt", "Pt", "Pt", "Pt", "Pt", "Sn", "Sn", "Sn", "Sn", "Pt", "Pt", "Pt", "Pt", "Pt", "Pt", "Pt", "Pt", "Pt", "Pt", "Pt", "Pt", "Sn", "Sn", "Sn", "Sn"], "positions_angstrom": [[-7.425, 0.869, 12.885], [-13.42, -4.291, 12.861], [-11.924, -1.73, 12.858], [-4.503, 0.861, 12.828], [-10.455, -4.312, 12.847], [-8.936, -1.75, 12.814], [-8.98, -6.904, 12.905], [-7.488, -4.288, 12.882], [-5.966, -1.723, 12.926], [-16.404, -4.276, 12.903], [-4.465, -4.283, 12.818], [-2.985, -1.763, 12.92], [-10.416, 0.839, 12.902], [-13.402, -6.024, 12.816], [-11.934, -3.447, 12.966], [-10.408, -0.885, 12.912], [-10.475, -6.05, 12.898], [-8.966, -3.429, 12.824], [-7.448, -0.862, 12.869], [-7.482, -6.007, 12.894], [-5.975, -3.435, 12.862], [-4.476, -0.871, 12.861], [-14.914, -3.406, 12.883], [-13.438, -0.886, 12.815], [-1.499, -0.895, 12.901], [-8.922, 1.729, 12.888], [-14.914, -5.138, 11.372], [-13.417, -2.579, 11.353], [-11.911, -0.015, 11.376], [-11.938, -5.155, 11.351], [-10.447, -2.591, 11.351], [-8.924, 0.013, 11.374], [-8.974, -5.178, 11.372], [-7.456, -2.576, 11.352], [-5.961, -0.001, 11.354], [-5.99, -5.15, 11.372], [-4.484, -2.579, 11.351], [-2.986, -0.028, 11.378], [-0.002, -0.003, 11.43], [-7.458, 0.868, 9.867], [-13.428, -4.303, 9.859], [-11.931, -1.72, 9.859], [-4.475, 0.861, 9.858], [-10.443, -4.308, 9.859], [-8.95, -1.721, 9.855], [-8.951, -6.896, 9.876], [-7.464, -4.307, 9.865], [-5.967, -1.721, 9.858], [-16.415, -4.302, 9.875], [-4.476, -4.304, 9.856], [-2.979, -1.725, 9.869], [-10.437, 0.866, 9.876], [-13.425, -6.026, 9.855], [-11.934, -3.444, 9.86], [-10.436, -0.858, 9.869], [-10.443, -6.034, 9.868], [-8.952, -3.446, 9.857], [-7.458, -0.858, 9.86], [-7.464, -6.031, 9.875], [-5.969, -3.445, 9.86], [-4.473, -0.862, 9.86], [-14.922, -3.44, 9.866], [-13.423, -0.86, 9.856], [-1.486, -0.864, 9.877], [-8.95, 1.73, 9.874], [-14.917, -5.167, 8.37], [-13.425, -2.584, 8.37], [-11.934, -0.0, 8.37], [-11.934, -5.167, 8.37], [-10.442, -2.584, 8.37], [-8.95, -0.0, 8.37], [-8.95, -5.167, 8.37], [-7.459, -2.584, 8.37], [-5.967, -0.0, 8.37], [-5.967, -5.167, 8.37], [-4.475, -2.584, 8.37], [-2.983, -0.0, 8.37], [0.0, 0.0, 8.37], [-7.46, 0.862, 6.822], [-13.427, -4.306, 6.822], [-11.935, -1.722, 6.822], [-4.477, 0.862, 6.822], [-10.444, -4.306, 6.822], [-8.952, -1.722, 6.822], [-8.952, -6.889, 6.822], [-7.46, -4.306, 6.822], [-5.968, -1.722, 6.822], [-16.41, -4.306, 6.822], [-4.477, -4.306, 6.822], [-2.985, -1.722, 6.822], [-10.444, 0.862, 6.822], [-13.427, -6.028, 6.821], [-11.935, -3.444, 6.821], [-10.443, -0.861, 6.821], [-10.443, -6.028, 6.821], [-8.952, -3.444, 6.821], [-7.46, -0.861, 6.821], [-7.46, -6.028, 6.821], [-5.968, -3.444, 6.821], [-4.476, -0.861, 6.821], [-14.918, -3.444, 6.821], [-13.427, -0.861, 6.821], [-1.493, -0.861, 6.821], [-8.952, 1.723, 6.821], [-14.919, -5.167, 5.5], [-13.427, -2.583, 5.5], [-11.936, 0.001, 5.5], [-11.936, -5.167, 5.5], [-10.444, -2.583, 5.5], [-8.952, 0.001, 5.5], [-8.952, -5.167, 5.5], [-7.461, -2.583, 5.5], [-5.969, 0.001, 5.5], [-5.969, -5.167, 5.5], [-4.477, -2.583, 5.5], [-2.985, 0.001, 5.5], [-7.461, -7.75, 5.5], [-15.908, -3.359, 14.918], [-19.842, -6.925, 14.956], [-21.138, -1.805, 15.023], [-25.041, -5.885, 15.055], [-15.283, -5.933, 14.876], [-19.098, -9.587, 15.029], [-20.367, -4.299, 14.954], [-24.065, -8.363, 15.045], [-13.361, -3.944, 15.046], [-17.315, -7.675, 14.945], [-18.454, -2.478, 14.919], [-22.395, -6.283, 15.04], [-17.854, -5.107, 15.572], [-21.596, -9.008, 15.35], [-23.069, -3.822, 15.364], [-26.838, -7.686, 15.355], [-18.987, -4.026, 17.759], [-22.706, -7.909, 17.68], [-13.764, -5.334, 17.651], [-17.487, -9.203, 17.623], [-18.211, -6.632, 17.769], [-14.478, -2.745, 17.621], [-23.436, -5.331, 17.679], [-19.694, -1.456, 17.626], [-16.345, -4.656, 17.756], [-20.089, -8.527, 17.618], [-21.579, -3.37, 17.61], [-25.307, -7.25, 17.685], [-20.837, -5.962, 17.573], [-17.095, -2.089, 17.547], [-15.614, -7.262, 17.534], [-11.882, -3.382, 17.652], [-16.725, -6.182, 20.132], [-20.454, -10.058, 20.132], [-21.946, -4.89, 20.132], [-25.675, -8.766, 20.132], [-17.47, -3.598, 20.132], [-21.2, -7.474, 20.132], [-22.692, -2.306, 20.132], [-26.421, -6.182, 20.132], [-19.335, -5.536, 20.132], [-23.064, -9.412, 20.132], [-24.556, -4.244, 20.132], [-28.285, -8.12, 20.132], [-14.86, -4.244, 20.132], [-18.589, -8.12, 20.132], [-20.081, -2.952, 20.132], [-23.81, -6.828, 20.132], [-15.979, -3.168, 22.447], [-19.708, -7.043, 22.447], [-21.2, -1.876, 22.447], [-24.929, -5.751, 22.447], [-15.233, -5.751, 22.447], [-18.962, -9.627, 22.447], [-20.454, -4.459, 22.447], [-24.183, -8.335, 22.447], [-13.368, -3.814, 22.447], [-17.098, -7.689, 22.447], [-18.589, -2.522, 22.447], [-22.318, -6.397, 22.447], [-17.843, -5.105, 22.447], [-21.573, -8.981, 22.447], [-23.064, -3.813, 22.447], [-26.794, -7.689, 22.447]]}, "structure_relaxed_by_DFT": {"cell_angstrom": [[-10.442, 2.584, 0.0], [-7.459, -7.751, 0.0], [0.0, 0.0, 27.947]], "elements": ["B", "B", "B", "B", "B", "B", "B", "B", "B", "B", "B", "B", "B", "B", "B", "B", "B", "B", "B", "B", "B", "B", "B", "B", "B", "B", "V", "V", "V", "V", "V", "V", "V", "V", "V", "V", "V", "V", "V", "B", "B", "B", "B", "B", "B", "B", "B", "B", "B", "B", "B", "B", "B", "B", "B", "B", "B", "B", "B", "B", "B", "B", "B", "B", "B", "V", "V", "V", "V", "V", "V", "V", "V", "V", "V", "V", "V", "V", "B", "B", "B", "B", "B", "B", "B", "B", "B", "B", "B", "B", "B", "B", "B", "B", "B", "B", "B", "B", "B", "B", "B", "B", "B", "B", "V", "V", "V", "V", "V", "V", "V", "V", "V", "V", "V", "V", "V", "Pt", "Pt", "Pt", "Pt", "Pt", "Pt", "Pt", "Pt", "Pt", "Pt", "Pt", "Pt", "Sn", "Sn", "Sn", "Sn", "Pt", "Pt", "Pt", "Pt", "Pt", "Pt", "Pt", "Pt", "Pt", "Pt", "Pt", "Pt", "Sn", "Sn", "Sn", "Sn", "Pt", "Pt", "Pt", "Pt", "Pt", "Pt", "Pt", "Pt", "Pt", "Pt", "Pt", "Pt", "Sn", "Sn", "Sn", "Sn", "Pt", "Pt", "Pt", "Pt", "Pt", "Pt", "Pt", "Pt", "Pt", "Pt", "Pt", "Pt", "Sn", "Sn", "Sn", "Sn"], "positions_angstrom": [[-7.419, 0.872, 12.907], [-13.417, -4.289, 12.854], [-11.921, -1.731, 12.852], [-4.502, 0.868, 12.76], [-10.454, -4.307, 12.855], [-8.937, -1.75, 12.757], [-8.99, -6.903, 12.897], [-7.482, -4.281, 12.894], [-5.965, -1.72, 12.908], [-16.398, -4.26, 12.898], [-4.454, -4.28, 12.761], [-2.989, -1.754, 12.905], [-10.405, 0.834, 12.898], [-13.391, -6.028, 12.756], [-11.931, -3.442, 13.017], [-10.408, -0.879, 12.9], [-10.47, -6.045, 12.89], [-8.961, -3.417, 12.754], [-7.446, -0.857, 12.877], [-7.484, -5.995, 12.908], [-5.972, -3.434, 12.881], [-4.475, -0.868, 12.88], [-14.915, -3.406, 12.887], [-13.44, -0.884, 12.754], [-1.502, -0.899, 12.909], [-8.906, 1.731, 12.915], [-14.912, -5.143, 11.365], [-13.416, -2.586, 11.341], [-11.913, -0.012, 11.366], [-11.933, -5.156, 11.34], [-10.447, -2.588, 11.339], [-8.928, 0.015, 11.372], [-8.969, -5.176, 11.362], [-7.447, -2.578, 11.345], [-5.966, -0.008, 11.346], [-5.987, -5.156, 11.369], [-4.482, -2.575, 11.345], [-2.98, -0.022, 11.371], [0.003, -0.001, 11.479], [-7.458, 0.868, 9.862], [-13.428, -4.303, 9.853], [-11.929, -1.72, 9.853], [-4.475, 0.861, 9.852], [-10.442, -4.309, 9.852], [-8.948, -1.721, 9.852], [-8.946, -6.896, 9.876], [-7.462, -4.308, 9.86], [-5.966, -1.722, 9.856], [-16.414, -4.305, 9.875], [-4.475, -4.304, 9.852], [-2.977, -1.724, 9.862], [-10.437, 0.867, 9.876], [-13.424, -6.026, 9.852], [-11.933, -3.444, 9.857], [-10.437, -0.856, 9.863], [-10.44, -6.034, 9.862], [-8.951, -3.444, 9.851], [-7.458, -0.857, 9.855], [-7.462, -6.033, 9.875], [-5.968, -3.445, 9.855], [-4.472, -0.862, 9.855], [-14.922, -3.443, 9.862], [-13.424, -0.862, 9.852], [-1.484, -0.862, 9.876], [-8.951, 1.729, 9.876], [-14.917, -5.167, 8.37], [-13.425, -2.584, 8.37], [-11.934, 0.0, 8.37], [-11.934, -5.167, 8.37], [-10.442, -2.584, 8.37], [-8.95, 0.0, 8.37], [-8.95, -5.167, 8.37], [-7.459, -2.584, 8.37], [-5.967, 0.0, 8.37], [-5.967, -5.167, 8.37], [-4.475, -2.584, 8.37], [-2.983, 0.0, 8.37], [0.0, 0.0, 8.37], [-7.46, 0.862, 6.822], [-13.427, -4.306, 6.822], [-11.935, -1.722, 6.822], [-4.477, 0.862, 6.822], [-10.444, -4.306, 6.822], [-8.952, -1.722, 6.822], [-8.952, -6.889, 6.822], [-7.46, -4.306, 6.822], [-5.968, -1.722, 6.822], [-16.41, -4.306, 6.822], [-4.477, -4.306, 6.822], [-2.985, -1.722, 6.822], [-10.444, 0.862, 6.822], [-13.427, -6.028, 6.821], [-11.935, -3.444, 6.821], [-10.443, -0.861, 6.821], [-10.443, -6.028, 6.821], [-8.952, -3.444, 6.821], [-7.46, -0.861, 6.821], [-7.46, -6.028, 6.821], [-5.968, -3.444, 6.821], [-4.476, -0.861, 6.821], [-14.918, -3.444, 6.821], [-13.427, -0.861, 6.821], [-1.493, -0.861, 6.821], [-8.952, 1.723, 6.821], [-14.919, -5.167, 5.5], [-13.427, -2.583, 5.5], [-11.936, 0.001, 5.5], [-11.936, -5.167, 5.5], [-10.444, -2.583, 5.5], [-8.952, 0.001, 5.5], [-8.952, -5.167, 5.5], [-7.461, -2.583, 5.5], [-5.969, 0.001, 5.5], [-5.969, -5.167, 5.5], [-4.477, -2.583, 5.5], [-2.985, 0.001, 5.5], [-7.461, -7.75, 5.5], [-15.963, -3.386, 14.933], [-19.852, -6.994, 14.905], [-21.156, -1.864, 15.008], [-25.051, -5.891, 15.039], [-15.292, -5.92, 14.903], [-19.083, -9.612, 15.0], [-20.362, -4.364, 14.943], [-24.096, -8.39, 15.047], [-13.399, -3.951, 15.004], [-17.32, -7.666, 14.949], [-18.502, -2.512, 14.897], [-22.406, -6.32, 15.046], [-17.88, -5.133, 15.609], [-21.62, -9.052, 15.26], [-23.068, -3.847, 15.266], [-26.858, -7.699, 15.255], [-19.018, -4.04, 17.758], [-22.718, -7.931, 17.643], [-13.783, -5.357, 17.544], [-17.504, -9.233, 17.579], [-18.222, -6.669, 17.766], [-14.484, -2.763, 17.583], [-23.451, -5.349, 17.644], [-19.706, -1.478, 17.531], [-16.348, -4.664, 17.751], [-20.102, -8.545, 17.524], [-21.6, -3.387, 17.579], [-25.323, -7.272, 17.64], [-20.855, -5.983, 17.568], [-17.108, -2.106, 17.565], [-15.626, -7.29, 17.564], [-11.896, -3.404, 17.674], [-16.735, -6.192, 20.114], [-20.464, -10.068, 20.114], [-21.956, -4.901, 20.114], [-25.686, -8.776, 20.114], [-17.481, -3.609, 20.114], [-21.21, -7.484, 20.114], [-22.702, -2.317, 20.114], [-26.431, -6.192, 20.114], [-19.346, -5.547, 20.114], [-23.075, -9.422, 20.114], [-24.567, -4.255, 20.114], [-28.296, -8.13, 20.114], [-14.871, -4.255, 20.114], [-18.6, -8.13, 20.114], [-20.092, -2.963, 20.114], [-23.821, -6.838, 20.114], [-15.989, -3.178, 22.429], [-19.719, -7.054, 22.429], [-21.21, -1.886, 22.429], [-24.94, -5.762, 22.429], [-15.244, -5.762, 22.429], [-18.973, -9.637, 22.429], [-20.464, -4.47, 22.429], [-24.194, -8.346, 22.429], [-13.379, -3.824, 22.429], [-17.108, -7.7, 22.429], [-18.6, -2.532, 22.429], [-22.329, -6.408, 22.429], [-17.854, -5.116, 22.429], [-21.583, -8.992, 22.429], [-23.075, -3.824, 22.429], [-26.804, -7.7, 22.429]]}, "work_of_adhesion_is_capped": "The calculated work to part is larger than the metal's own work of cohesion, so the work of adhesion is the latter. The work to part is the interface's, and a margin of under about 0.1 J/m² doesn't settle which would break first.", "notes_on_the_results": {"warnings": ["To fit the cell, the film's area is reduced by over 5%. The metal's surface energy is that strained film's. The comparison with measurements used unstrained ones, so it doesn't test this one.", "The work to part, the contact angle and any cap on the work of adhesion are the strained film's too. A thick film or a drop would shed the strain, and its values would need a less strained cell."]}, "run_times": ["search of a film's placings with PET-MAD (181 atoms): 197 s on 16 vCPUs (Intel Xeon).", "r²SCAN+rVV10 relaxation of a slab, 5 runs (64 to 181 atoms): 62 to 1,063 s each on 16 vCPUs (AMD EPYC, Intel Xeon).", "r²SCAN+rVV10 relaxation of a metal's crystal and slab, 2 runs (32 atoms): 96 to 384 s each on 16 vCPUs (AMD EPYC, Intel Xeon)."]}